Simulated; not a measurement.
{"formula": "Rb2Ca2SbP", "space_group": "P4mm", "property": "Bader charges", "method": {"name": "r²SCAN+rVV10, with Bader's analysis of the density", "program": "our DFT code", "known_error": "In our tests on over 100 crystals, our DFT code's and VASP's mean charges of an element differed by 0.01 e in the median, and by about 0.3 e at most, in perchlorates, where our DFT code's match a calculation with all the electrons."}, "notes": ["A Bader charge is not an oxidation state: in a salt it's usually smaller, and in an alloy it also counts how the atoms share the space.", "Our own script averages the atoms' charges, and gives any maximum of the density on a bond between two like atoms of a non-metal or metalloid to those atoms.", "The values leave out spin–orbit coupling.", "The remaining notes are on the crystal's structure and ground state.", "The gap in r²SCAN+rVV10 is typically 20 to 30% too narrow, by our tests.", "With spin–orbit coupling a gap in r²SCAN+rVV10 is usually too narrow, so it needn't be nearer the real one than the gap without."], "structure": {"cell": {"a": 5.176, "c": 8.119}, "sites": [["Rb", "1a", 0, 0, 0], ["Rb", "1b", 0.5, 0.5, 0.2595], ["Ca", "2c", 0.5, 0, 0.6512], ["Sb", "1a", 0, 0, 0.4366], ["P", "1b", 0.5, 0.5, 0.8152]], "relaxed_in": "r²SCAN+rVV10", "starting_structure": "a calculated one from the Open Quantum Materials Database"}, "values": {"mean_charges_e": {"Rb": 0.73, "Ca": 1.37, "Sb": -2.07, "P": -2.13}, "mean_basin_volumes_Å3": {"Rb": 33.6, "Ca": 16.1, "Sb": 63.6, "P": 54.1}}, "ground_state": {"method": "r²SCAN+rVV10", "program": "our DFT code", "energy_above_hull_meV_per_atom": 18, "magnetic_order": "none"}, "run_times": {"this_property": ["Our DFT code, r²SCAN+rVV10 single point with Bader charges (6 atoms, 245 k-points): 21 s on 4 vCPUs (Intel Xeon)."]}}